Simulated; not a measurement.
{"formula": "Ti2Ni21B6", "space_group": "Fm-3m", "property": "Raman spectrum", "method": {"name": "harmonic modes at Γ, from force constants by displacements in r²SCAN", "program": "The DFT code, with our own scripts for the modes and their symmetries", "known_error": "In our tests on 8 metals, half of 23 measured Raman lines were met within 2.1%, but three were 13 to 15% off."}, "notes": ["Only a few kinds of bond are examined in naming a mode's motion, so it may also stretch others.", "The lines' areas aren't calculated.", "Scattering by magnons is left out.", "The k-points can move a metal's low modes far: in our tests a denser mesh raised one by half in one metal, and made a large imaginary one real in another."], "caution": "Some of these results are doubtful; see the notes after them.", "structure": {"cell": {"a": 10.386}, "sites": [["Ti", "8c", 0.25, 0.25, 0.25], ["Ni", "4a", 0, 0, 0], ["Ni", "32f", 0.3829, 0.3829, 0.3829], ["Ni", "48h", 0, 0.1698, 0.1698], ["B", "24e", 0.2696, 0, 0]], "relaxed_in": "r²SCAN", "starting_structure": "a calculated one from the Materials Project"}, "values": {"lines_allowed_by_symmetry": 13, "strongest_line_cm-1": null, "strongest_line_percent_of_area": null, "strongest_line_efficiency_1e-9_per_cm_per_sr": null, "total_efficiency_1e-9_per_cm_per_sr": null, "lines": [{"frequency_cm-1": 136, "symmetry": "T2g", "kinetic_energy_and_motion": "Ni 65%, Ti 35%"}, {"frequency_cm-1": 188, "symmetry": "Eg", "kinetic_energy_and_motion": "Ni 90%"}, {"frequency_cm-1": 189, "symmetry": "T2g", "kinetic_energy_and_motion": "Ni 94%"}, {"frequency_cm-1": 233, "symmetry": "T2g", "kinetic_energy_and_motion": "Ni 57%, Ti 42%"}, {"frequency_cm-1": 267, "symmetry": "A1g", "kinetic_energy_and_motion": "Ni 98%"}, {"frequency_cm-1": 273, "symmetry": "T2g", "kinetic_energy_and_motion": "Ni 84%, Ti 15%"}, {"frequency_cm-1": 282, "symmetry": "Eg", "kinetic_energy_and_motion": "Ni 96%"}, {"frequency_cm-1": 293, "symmetry": "T2g", "kinetic_energy_and_motion": "Ni 98%"}, {"frequency_cm-1": 299, "symmetry": "A1g", "kinetic_energy_and_motion": "Ni 98%"}, {"frequency_cm-1": 316, "symmetry": "Eg", "kinetic_energy_and_motion": "Ni 100%"}, {"frequency_cm-1": 471, "symmetry": "Eg", "kinetic_energy_and_motion": "B 86%; stretches Ni–B"}, {"frequency_cm-1": 513, "symmetry": "A1g", "kinetic_energy_and_motion": "B 97%; stretches Ni–B"}, {"frequency_cm-1": 582, "symmetry": "T2g", "kinetic_energy_and_motion": "B 98%; stretches Ni–B"}], "optical_modes_by_where_symmetry_allows_them": {"Raman": "3A1g + 4Eg + 6T2g", "infrared": "8T1u", "neither Raman nor infrared": "A2g + 2A2u + 2Eu + 4T1g + 4T2u"}}, "ground_state": {"method": "r²SCAN", "program": "dft", "energy_above_hull_meV_per_atom": 0, "magnetic_order": "ferromagnetic", "kind_of_order_is_decided_in_this_method": false}, "notes_on_the_results": {"notes": ["In r²SCAN the crystal has no gap, so any laser would be in resonance.", "A separate calculation of its harmonic spectrum, by frozen waves, found no imaginary mode at its own wavevectors.", "The remaining notes are on the crystal's structure and ground state.", "The magnetic order is undecided, since the lowest states are too close to rank with confidence. DFT often gives a metal weak moments that the real one lacks, so this one's may not be real."]}, "run_times": {"this_property": ["r²SCAN finite-difference Γ-point phonons with their ground state (29 atoms, 7×7×7 k-mesh, spin-polarised): 46 min on 16 vCPUs (AMD EPYC)."]}}